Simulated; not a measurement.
{"series": "Interstitials at the perfect screw dislocation (glide set) in Si", "what_changes": "the defect", "about": "These values are gathered from the members' own records, and the series may have further members that aren't given here. A pair of members is compared in the methods that have both. The methods disagree on it if two put it in opposite orders, each by more than any stated margin, and it's otherwise too close to tell if one is within that margin. Signs are counted likewise. A percentage is null where the mean size is within the margin. Agreement between methods doesn't show that they're right.", "quantities": [{"quantity": "the binding energy at the best place found, with the Fermi level at mid-gap unless a note says otherwise, in eV (positive for attraction)", "methods_and_checks": ["Plane-wave PAW DFT, on periodic arrays of dislocations 1 to 4 nm apart. r²SCAN relaxed the structures, and the other methods are single points. This kind of calculation missed its small check against measurements. In Si, r²SCAN binds neutral O 44% and neutral B 90% more strongly than measured, and neutral Au 53% more weakly, though measurements average over sites. A weaker check of sites, mostly against images of nitride alloys, passed with 9 of 10: in eight cases in GaN, AlN and diamond (four from one experiment) r²SCAN puts the solute on the observed side of the core, as its size alone would, and in GaN it picks the dislocation that gathers more Al, but not the one that gathers more Mg. Binding energies in other hosts, and the charge levels, are unchecked."], "members": [{"member": "H", "note": "Its charge is +1 at the core and +1 in the perfect crystal.", "r²SCAN": 0.82, "HSE06": 0.78, "dielectric-dependent r²SCAN hybrid": 0.81}, {"member": "He", "note": "Its record lists doubts.", "r²SCAN": 0.65, "HSE06": 0.61, "dielectric-dependent r²SCAN hybrid": 0.65}, {"member": "Li", "note": "Its charge is +1 at the core and +1 in the perfect crystal. Its record lists doubts.", "r²SCAN": 0.49, "HSE06": 0.46, "dielectric-dependent r²SCAN hybrid": 0.48}, {"member": "Be", "note": "Its charge is 0 at the core and +1 in the perfect crystal. Its record lists doubts.", "r²SCAN": 1.05, "HSE06": 0.98, "dielectric-dependent r²SCAN hybrid": 1.02}, {"member": "B", "note": "Its charge is −1 at the core and +1 in the perfect crystal.", "r²SCAN": 2.3, "HSE06": 2.19, "dielectric-dependent r²SCAN hybrid": 2.32}, {"member": "C", "r²SCAN": 2.17, "HSE06": 2.26, "dielectric-dependent r²SCAN hybrid": 2.17}, {"member": "N", "r²SCAN": 1.94, "HSE06": 1.95, "dielectric-dependent r²SCAN hybrid": 1.98}, {"member": "O", "note": "Its record lists doubts.", "r²SCAN": 1.35, "HSE06": 1.35, "dielectric-dependent r²SCAN hybrid": 1.38}, {"member": "F", "note": "Its charge is +1 at the core and +1 in the perfect crystal.", "r²SCAN": 1.28, "HSE06": 1.26, "dielectric-dependent r²SCAN hybrid": 1.29}, {"member": "Na", "note": "Its charge is +1 at the core and +1 in the perfect crystal. Its record lists doubts.", "r²SCAN": 1.37, "HSE06": 1.36, "dielectric-dependent r²SCAN hybrid": 1.37}, {"member": "Mg", "note": "Its charge is +1 at the core and +2 in the perfect crystal. Its record lists doubts.", "r²SCAN": 1.25, "HSE06": 1.11, "dielectric-dependent r²SCAN hybrid": 1.18}, {"member": "Al", "note": "Its charge is 0 at the core and +1 in the perfect crystal.", "r²SCAN": 1.35, "HSE06": 1.38, "dielectric-dependent r²SCAN hybrid": 1.43}, {"member": "Si", "note": "Its charge is 0 at the core and +2 in the perfect crystal. Its record lists doubts.", "r²SCAN": 2.5, "HSE06": 2.48, "dielectric-dependent r²SCAN hybrid": 2.57}, {"member": "S", "r²SCAN": 2.94, "HSE06": 2.91, "dielectric-dependent r²SCAN hybrid": 3.01}, {"member": "Cl", "note": "Its charge is +1 at the core and +1 in the perfect crystal.", "r²SCAN": 2.78, "HSE06": 2.73, "dielectric-dependent r²SCAN hybrid": 2.83}, {"member": "Ar", "note": "Its record lists other doubts."}, {"member": "K", "note": "Its charge is +1 at the core and +1 in the perfect crystal. Its record lists other doubts.", "r²SCAN": 4.93, "HSE06": 5.01, "dielectric-dependent r²SCAN hybrid": 5.02}, {"member": "Ca", "note": "Its charge is +1 at the core and +2 in the perfect crystal.", "r²SCAN": 2.28, "HSE06": 2.13, "dielectric-dependent r²SCAN hybrid": 2.27}, {"member": "Ti", "note": "Its charge is +1 at the core and +1 in the perfect crystal.", "r²SCAN": 0.49, "HSE06": 0.43, "dielectric-dependent r²SCAN hybrid": 0.42}, {"member": "V", "note": "Its charge is +1 at the core and +1 in the perfect crystal. Its record lists doubts.", "r²SCAN": 0.41, "HSE06": 0.49, "dielectric-dependent r²SCAN hybrid": 0.44}, {"member": "Cr", "note": "Its charge is +1 at the core and +1 in the perfect crystal. Its record lists doubts.", "r²SCAN": 0.67, "HSE06": 0.78, "dielectric-dependent r²SCAN hybrid": 0.72}, {"member": "Mn", "note": "Its charge is +1 at the core and +1 in the perfect crystal. Its record lists doubts.", "r²SCAN": 0.77, "HSE06": 1.02, "dielectric-dependent r²SCAN hybrid": 0.93}, {"member": "Fe", "note": "Its charge is +1 at the core and +1 in the perfect crystal.", "r²SCAN": 0.23, "HSE06": 0.4, "dielectric-dependent r²SCAN hybrid": 0.32}, {"member": "Co", "note": "Its charge is +1 at the core and +1 in the perfect crystal. Its record lists doubts.", "r²SCAN": 0.1, "HSE06": 0.07, "dielectric-dependent r²SCAN hybrid": 0.08}, {"member": "Ni", "r²SCAN": 0.72, "HSE06": 0.62, "dielectric-dependent r²SCAN hybrid": 0.7}, {"member": "Cu", "note": "Its charge is +1 at the core and +1 in the perfect crystal. Its record lists doubts.", "r²SCAN": 0.54, "HSE06": 0.55, "dielectric-dependent r²SCAN hybrid": 0.53}, {"member": "Zn", "note": "Its charge is 0 at the core and +1 in the perfect crystal. Its record lists doubts.", "r²SCAN": 1.34, "HSE06": 1.42, "dielectric-dependent r²SCAN hybrid": 1.39}, {"member": "Ga", "note": "Its charge is 0 at the core and +1 in the perfect crystal.", "r²SCAN": 1.48, "HSE06": 1.46, "dielectric-dependent r²SCAN hybrid": 1.55}, {"member": "Ge", "note": "Its charge is 0 at the core and +2 in the perfect crystal.", "r²SCAN": 2.74, "HSE06": 2.72, "dielectric-dependent r²SCAN hybrid": 2.8}, {"member": "As", "note": "Its charge is −1 at the core and 0 in the perfect crystal.", "r²SCAN": 3.45, "HSE06": 3.37, "dielectric-dependent r²SCAN hybrid": 3.49}, {"member": "Zr", "note": "Its charge is 0 at the core and +1 in the perfect crystal.", "r²SCAN": 1.73, "HSE06": 1.62, "dielectric-dependent r²SCAN hybrid": 1.69}, {"member": "Mo", "r²SCAN": 0.7, "HSE06": 0.73, "dielectric-dependent r²SCAN hybrid": 0.71}, {"member": "Ru", "r²SCAN": 0.97, "HSE06": 0.95, "dielectric-dependent r²SCAN hybrid": 0.95}, {"member": "Pd", "r²SCAN": 1.14, "HSE06": 1.14, "dielectric-dependent r²SCAN hybrid": 1.16}, {"member": "Ag", "note": "Its charge is +1 at the core and +1 in the perfect crystal. Its record lists doubts.", "r²SCAN": 1.49, "HSE06": 1.44, "dielectric-dependent r²SCAN hybrid": 1.48}, {"member": "La", "note": "Its charge is +1 at the core and +1 in the perfect crystal. Its record lists doubts.", "r²SCAN": 3.49, "HSE06": 3.43, "dielectric-dependent r²SCAN hybrid": 3.6}, {"member": "Hf", "note": "Its charge is 0 at the core and +1 in the perfect crystal.", "r²SCAN": 1.72, "HSE06": 1.7, "dielectric-dependent r²SCAN hybrid": 1.71}, {"member": "Ta", "r²SCAN": 1.25, "HSE06": 1.36, "dielectric-dependent r²SCAN hybrid": 1.31}, {"member": "W", "r²SCAN": 0.92, "HSE06": 1.01, "dielectric-dependent r²SCAN hybrid": 0.95}, {"member": "Pt", "r²SCAN": 1.53, "HSE06": 1.51, "dielectric-dependent r²SCAN hybrid": 1.51}, {"member": "Au", "note": "Its charge is +1 at the core and +1 in the perfect crystal.", "r²SCAN": 2.15, "HSE06": 2.11, "dielectric-dependent r²SCAN hybrid": 2.13}]}]}